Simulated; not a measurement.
{"formula": "Sr5As3H", "space_group": "P6_3/mcm", "property": "spin–orbit splittings at the band edges", "method": {"name": "r²SCAN with spin–orbit coupling", "program": "dft", "known_error": "In our tests on 11 semiconductors with no atom heavier than tellurium, r²SCAN's split-off energies were typically 5% under the measured ones (in Carrier and Wei, arXiv:cond-mat/0403409), while its gaps are usually too narrow, and its spin splittings have had only one test against measurement (Sakano et al., arXiv:1205.3005)."}, "notes": ["The bands, and so the gap, were made self-consistent with spin–orbit coupling, with no atom moved.", "The crystal has an inversion, which with time reversal keeps every level twofold, so no band's spins are split.", "Coordinates of k are in the reciprocal axes of the conventional cell."], "caution": "The crystal's structure or ground state is in some doubt; see the notes after the results.", "structure": {"cell": {"a": 8.932, "c": 7.053}, "sites": [["Sr", "4d", "1/3", "2/3", 0], ["Sr", "6g", 0.249, 0, 0.25], ["As", "6g", 0.6083, 0, 0.25], ["H", "2b", 0, 0, 0]], "relaxed_in": "r²SCAN+rVV10", "starting_structure": "a measured one from the Crystallography Open Database"}, "values": {"r²SCAN_gap_without_the_coupling_eV": 1.05, "r²SCAN_gap_with_the_coupling_eV": 1.04, "valence_top_at": "Γ", "conduction_bottom_at": "near k = (0.29, 0.29, 0)", "valence_spin_splitting_meV": 0, "valence_spin_splitting_coefficient_α_eV_Å": 0, "conduction_spin_splitting_meV": 0, "conduction_spin_splitting_coefficient_α_eV_Å": 0}, "ground_state": {"method": "r²SCAN+rVV10", "program": "dft", "energy_above_hull_meV_per_atom": 0, "magnetic_order": "none"}, "notes_on_the_results": {"notes": ["Without the coupling, neither edge is a threefold level that lies clear of the other bands, so no split-off energy is given.", "The remaining notes are on the crystal's structure and ground state.", "At its size, the gap in r²SCAN+rVV10 is typically 20 to 40% too narrow, by our tests, and can be under half the real one."]}, "run_times": {"this_property": ["r²SCAN single point, 2 runs (18 atoms): 14 s (36 k-points) and 25 s (150 k-points) on 4 vCPUs (AMD EPYC).", "r²SCAN single point with band energies (18 atoms, 36 k-points, bands at 40 k-points): 10 s on 16 vCPUs (AMD EPYC).", "r²SCAN single point with band energies (18 atoms, 36 k-points, bands at 11 k-points): 19 s on 4 vCPUs (AMD EPYC).", "r²SCAN+SOC single point with band energies (18 atoms, 36 k-points, with a search for the band edges over many further k-points): 26 s on 16 vCPUs (AMD EPYC).", "Together these used 13 vCPU-minutes."]}}